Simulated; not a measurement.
{"formula": "Ba3Nb16O23", "space_group": "Cmmm", "property": "vacancy", "of": {"defect": "O vacancy", "site": ["O", "4j", 0, 0.1032, 0.5], "charge": 0}, "method": {"name": "r²SCAN supercell, relaxed in a fixed cell", "program": "dft", "known_error": "In 25 pure metals the vacancy's energy was 0.3 eV from the measured one on average and up to 1.1 eV off, and O's in twelve oxides 0.8 eV and up to 1.9; no alloy or metallic compound was checked, and of magnetic compounds only two oxides, whose O vacancies were 0.3 and 0.9 eV too high."}, "notes": ["It is in a supercell of 84 atoms that repeats every 8.3 Å.", "In the compound the chemical potential of O is at most its element's, and wherever it is lower, the vacancy costs less by as much.", "An element's sites are numbered in the order in which the structure lists them."], "structure": {"cell": {"a": 12.492, "b": 20.965, "c": 4.167}, "sites": [["Ba", "2a", 0, 0, 0], ["Ba", "4i", 0, 0.201, 0], ["Nb", "4h", 0.3274, 0, 0.5], ["Nb", "4j", 0, 0.3989, 0.5], ["Nb", "8p", 0.1711, 0.3983, 0], ["Nb", "8q", 0.1667, 0.3048, 0.5], ["Nb", "8q", 0.169, 0.101, 0.5], ["O", "2c", 0.5, 0, 0.5], ["O", "4g", 0.334, 0, 0], ["O", "4h", 0.1596, 0, 0.5], ["O", "4i", 0, 0.4035, 0], ["O", "4j", 0, 0.1032, 0.5], ["O", "4j", 0, 0.2988, 0.5], ["O", "8p", 0.1598, 0.3005, 0], ["O", "8p", 0.1615, 0.0993, 0], ["O", "8q", 0.1665, 0.1996, 0.5]], "relaxed_in": "r²SCAN", "starting_structure": "a calculated one from the Materials Project"}, "values": {"formation_energy_with_its_atom_put_in_its_element_eV": 5.51, "the_same_with_no_atom_moved_eV": 5.6, "element_as": "O₂ molecules", "change_of_net_moment_muB": 0.0}, "ground_state": {"method": "r²SCAN", "program": "dft", "energy_above_hull_meV_per_atom": 0, "magnetic_order": "none"}, "notes_on_the_results": {"notes": ["Of the sites that DFT relaxed, the cheapest is O5.", "Relaxing moves the nearest atoms: 2 Nb by 0.02 Å outwards.", "A learned potential (PET-OMat) gave DFT its first guesses, and found no other low minimum by pushing the atoms around this vacancy. Also relaxed: O9, 0.66 eV higher (its largest move is O's 0.09 Å); O1, 0.75 eV higher (its largest move is Nb's 0.05 Å); O3, 1.00 eV higher (its largest move is O's 0.06 Å); O6, 1.02 eV higher; O4, 1.07 eV higher; O8, 1.12 eV higher; O7, 1.12 eV higher; O2, 1.12 eV higher. That comparison is only on the relaxation's coarser k-points."]}, "run_times": {"this_property": ["The learned potential PET-OMat, relaxations of a supercell with a vacancy (83 atoms, 9 defect positions): 59 s on 16 vCPUs (Intel Xeon).", "r²SCAN relaxation in a fixed cell, 10 runs (16 k-points): from 56 s to 82 s (both of those: 83 atoms, 5 steps) on 16 vCPUs (AMD EPYC), summing to 11 min.", "r²SCAN single point, 29 runs: from 27 s (83 atoms, 16 k-points) to 3.8 min (83 atoms, 120 k-points) on 16 vCPUs (AMD EPYC), summing to 36 min.", "r²SCAN single point (42 atoms, 32 k-points): 37 s on 4 vCPUs (AMD EPYC).", "Together these used 13 vCPU-hours.", "Its runs, timed or not, include those on the perfect crystal, but not any shared ones behind its element's energy."]}}